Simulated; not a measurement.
{"formula": "AgCuHgSnSe4", "space_group": "I-4", "property": "surface energy and work function", "of": {"face": "(1 0 1)", "terminations": ["half a plane of Cu, with Se at 0.62 Å beneath it as cut", "half a plane of Cu, with Se at 0.66 Å beneath it as cut"]}, "method": {"name": "r²SCAN+rVV10 on a slab", "program": "dft", "known_error": "In our r²SCAN tests, work functions were 0.2 eV too low on average and up to 0.7 (37 faces of 16 crystals), and five elements' mean surface energies within 21% of measurement; compounds' are untested."}, "notes": ["The surface stress is rough: in our test on one face of a metal, it went from 0.8 to 1.9 N/m with the mesh and the thickness.", "The cut leaves half of one plane on each side, and a face that ends in a whole plane can have very different values.", "The cut breaks 5.1 Cu–Se (2.41 Å), 2.5 Ag–Se (2.62 Å) and 2.5 Hg–Se (2.67 Å) bonds per nm², for the two new faces together.", "The slab's two sides differ, so its energy and stress are their means, and any pair of numbers is in the order of the terminations.", "The slab is bare and stoichiometric. A learned potential (PET-OMat) chose its cut and starting positions, from which r²SCAN+rVV10 relaxed it, with its middle held. A reconstruction may have been missed, and no other thickness was tried.", "The values leave out spin–orbit coupling.", "The remaining notes are on the crystal's structure and ground state.", "r²SCAN+rVV10 puts Cu's and Ag's filled d levels too high, so such a compound's gap is typically 0.6 to 1.1 eV too narrow, and can close."], "caution": "Some of these results are doubtful; see the notes after them.", "structure": {"cell": {"a": 5.817, "c": 12.252}, "sites": [["Ag", "2a", 0, 0, 0], ["Cu", "2c", 0, 0.5, 0.25], ["Hg", "2b", 0, 0, 0.5], ["Sn", "2d", 0, 0.5, 0.75], ["Se", "8g", 0.2334, 0.2587, 0.1349]], "relaxed_in": "r²SCAN+rVV10", "starting_structure": "a calculated one from the Open Quantum Materials Database", "slab": {"atoms": 48, "thickness_A": 15.8, "surface_cell": {"a": 5.82, "b": 13.56, "gamma": 90.0}}}, "values": {"mean_surface_energy_J_per_m2": 0.43, "work_function_eV": null, "mean_tensile_surface_stress_averaged_over_directions_N_per_m": 0.0, "outer_atoms_move_out_from_slab_middle_A": [{"Cu": -1.24}, {"Cu": -1.14}]}, "ground_state": {"method": "r²SCAN+rVV10", "program": "dft", "energy_above_hull_meV_per_atom": 23, "magnetic_order": "none"}, "notes_on_the_results": {"notes": ["The crystal has next to no gap, but the slab has one of 0.31 eV, and its Fermi level is taken at the middle of that. So its levels are unreliable, and aren't given as values.", "Relaxing moves Cu atoms by up to 1.3 Å, so the values are of a face that has rearranged, and may no longer end as it was cut.", "Another cut of this face gives 0.42 J/m², as the mean of its two sides."]}, "run_times": {"this_property": ["The learned potential PET-OMat, first guess at the structure, which DFT may not use (8 atoms): 12 s on 4 vCPUs (Intel Xeon).", "The learned potential PET-OMat, screening and relaxations of candidate slabs, 3 runs (at most 112 atoms): from 46 s (1 face) to 5.0 min (14 faces) on 16 vCPUs, summing to 7.3 min.", "r²SCAN+rVV10 relaxation in a fixed cell, 4 runs (cell with vacuum): from 63 s (24 atoms, 25 k-points, 7 steps) to 3.3 min (48 atoms, 21 k-points, 7 steps) on 16 vCPUs (AMD EPYC), summing to 7.3 min.", "r²SCAN+rVV10 single point, 6 runs: from 36 s (8 atoms, 1,024 k-points) to 1.8 min (16 atoms, 520 k-points) on 16 vCPUs (AMD EPYC), summing to 8.5 min.", "r²SCAN+rVV10 single point, 2 runs (8 atoms): 3.4 min (1,040 k-points) and 6.0 min (1,100 k-points) on 4 vCPUs (Intel Xeon).", "r²SCAN+rVV10 single point with band energies (24 atoms, 80 k-points, bands at 29 k-points, cell with vacuum): 8 s on one H100 GPU.", "r²SCAN+rVV10 single point with band energies (48 atoms, 40 k-points, bands at 22 k-points, cell with vacuum): 4.1 min on 16 vCPUs (AMD EPYC).", "Together these used 7.9 vCPU-hours and 8 s of an H100.", "These runs were for 4 cuts of its faces together."]}}